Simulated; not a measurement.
{"formula": "Hf4Ti3", "space_group": "P6_3/m", "property": "orbital make-up of the electronic states", "method": {"name": "r²SCAN, with Löwdin's projections of the states", "program": "our DFT code", "known_error": "In our tests on 61 crystals, our DFT code and VASP agreed within 0.05 eV on a centre and 1 point on a share nine times in ten, but another choice of orbitals often changes a share by 10 to 60% of itself, and typically moves a centre by 0.1 eV, or by 0.3 for an early metal's d and 0.7 for a metal's p."}, "notes": ["Our DFT code projects the states on free atoms' orbitals, made orthogonal by Löwdin's method, and our own script averages over energy, so counts and shares are approximate.", "A shell's centre is the mean energy of the middle 80% of its filled states, over all its element's atoms, and its marks are the means around their 10% and 90% points. Its count includes its share of the bonds, so a formally empty shell has one too.", "Energies are from the Fermi level, and states are counted down to −17 eV. A shell may have gaps between its marks, so its centre is a mean and needn't be a level. Weight in a distant band can pull a mark far out, and the centre too.", "Densities of states are of both spins, and are converged to about 5%, except beside narrow peaks and in dips. Those at the Fermi level are averaged over about 0.1 eV, so beside a steep edge they take in its tail.", "The rest of the states lies in shells that aren't named, such as most elements' outer s, or in no orbital, as between the atoms. Most metals' empty p shells aren't projected on, so their neighbours' counts and shares take in part of that weight.", "These states are calculated without spin–orbit coupling, which would split Hf 5d."], "values": {"filled_shells": {"Hf 5d": {"electrons_per_atom": 3.1, "centre_eV": -1.77, "lower_mark_eV": -3.4, "upper_mark_eV": -0.5}, "Ti 3d": {"electrons_per_atom": 2.8, "centre_eV": -1.37, "lower_mark_eV": -2.8, "upper_mark_eV": -0.4}}, "states_at_the_fermi_level_per_eV_per_atom": 0.85, "mean_states_per_eV_per_atom_in_ranges_from_the_fermi_level": {"−1.5 to 0 eV": 1.14, "−0.3 to 0 eV": 0.62, "0 to 0.3 eV": 1.27, "0 to 1.5 eV": 1.66}, "shares_at_the_fermi_level_percent": {"Ti 3d": 46, "Hf 5d": 44, "the rest": 10}, "states_at_the_fermi_level_per_eV_per_atom_of_its_element": {"Hf 5d": 0.66, "Ti 3d": 0.91}}, "structure": {"cell": {"a": 8.196, "c": 4.861}, "sites": [["Hf", "2c", "1/3", "2/3", 0.25], ["Hf", "6h", 0.4611, 0.0927, 0.25], ["Ti", "6h", 0.0405, 0.8172, 0.25]], "relaxed_in": "r²SCAN", "starting_structure": "a calculated one from the Alexandria database"}, "ground_state": {"method": "r²SCAN", "program": "our DFT code", "energy_above_hull_meV_per_atom": 49, "magnetic_order": "none"}, "notes_on_the_results": {"notes": ["Within 1.5 eV of the Fermi level the density of states, per eV and atom and averaged over about 0.1 eV, is highest (2.05) at +1.15 eV. Within 1.5 eV of the Fermi level it is lowest (0.57) at −0.20 eV."]}, "run_times": {"this_property": ["Our DFT code, r²SCAN single point with density of states (14 atoms, 175 k-points, 1,400-point k-mesh for the density of states): 72 s on 16 vCPUs (Intel Xeon)."]}}